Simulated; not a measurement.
{"formula": "BaSb2Se4", "space_group": "P2_1/c", "property": "point defect", "of": {"defect": "interstitial H"}, "method": {"name": "DD-RSH-CAM supercell at one k-point, with the atoms held where r²SCAN+rVV10 left them after a search in PBEsol, and corrected for its size", "program": "VASP 6.6.1, with our DFT code for the band gap and the permittivities, and pydefect 0.10.1 for the correction", "known_error": "Hydrogen's levels were 0.13 eV from measured ones on average in eight semiconductors."}, "notes": ["Charges from +1 to −1 were calculated, in a supercell of 112 atoms whose images lie 12.5 Å apart. There, at one mean-value k-point, away from Γ, VASP relaxed eleven defect structures with PBEsol, and then, with r²SCAN+rVV10, the best at each charge that the defect held. A relaxation stops, often at its first step in the second functional, once it is predicted to gain under 4 meV more in the first or 8 meV in the second, and that gain is counted. One that runs out of steps may have up to 50 meV left. The size correction (after Kumagai and Oba) uses a static permittivity of 17 to 50 by axis.", "VASP then ran DD-RSH-CAM on four of the defect's structures and on the perfect cell, with the atoms held. Those are the states that were stable in r²SCAN or might become so, and the hybrid hasn't tested any other charge. The valence-band top is the perfect cell's highest level, moved by r²SCAN's step from its k-point to the true top, and the gap of 1.7 eV is DD-RSH-CAM's by our DFT code. These values leave out spin–orbit coupling, which narrows the ground state's gap by 0.07 eV. DD-RSH-CAM's share of exact exchange falls from 100% at short range to 10% at long range, which is the inverse of the crystal's electronic permittivity, and is half way between at 0.4 Å.", "Only its likeliest places were calculated, so a lower one may have been missed. Only the nearest neighbours are listed, so longer bonds may be left out.", "The remaining notes are on the crystal's structure and ground state.", "The gap in r²SCAN+rVV10 is typically 20 to 30% too narrow, by our tests."], "structure": {"cell": {"a": 8.572, "b": 20.863, "c": 12.495, "beta": 132.21}, "sites": [["Ba", "4e", 0.1572, 0.1913, 0.1053], ["Ba", "4e", 0.3378, 0.7039, 0.8951], ["Sb", "4e", 0.0106, 0.5058, 0.3551], ["Sb", "4e", 0.1611, 0.6224, 0.1422], ["Sb", "4e", 0.3773, 0.1108, 0.882], ["Sb", "4e", 0.3956, 0.0347, 0.5936], ["Se", "4e", 0.0168, 0.0362, 0.6654], ["Se", "4e", 0.1906, 0.6454, 0.3595], ["Se", "4e", 0.2017, 0.2172, 0.8564], ["Se", "4e", 0.2321, 0.1553, 0.5717], ["Se", "4e", 0.2343, 0.5879, 0.6787], ["Se", "4e", 0.3174, 0.7301, 0.1461], ["Se", "4e", 0.3643, 0.0584, 0.0695], ["Se", "4e", 0.3978, 0.0758, 0.3967]], "relaxed_in": "r²SCAN+rVV10", "starting_structure": "a measured one from the Crystallography Open Database"}, "values": {"host_band_gap_eV": 1.74, "stable_charges": [1, -1], "transition_levels": [{"charges": "+1/-1", "above_valence_band_eV": 1.12, "below_conduction_band_eV": 0.61}]}, "ground_state": {"method": "r²SCAN+rVV10", "program": "our DFT code", "energy_above_hull_meV_per_atom": 0, "magnetic_order": "none"}, "notes_on_the_results": {"notes": ["As the Fermi level rises through the gap, the defect's charge goes from +1 to −1. (+1/−1) lies 1.12 eV above the valence-band top and 0.61 eV below the conduction-band bottom. It takes more than one electron at once (negative U), and there the charge 0 lies 0.35 eV higher.", "Counting from the valence-band top, the study from r²SCAN+rVV10's energies, in HSE06's gap of 1.6 eV, has (+1/−1) at 1.00 eV. That puts (+1/−1) 0.65 eV below HSE06's conduction-band bottom.", "At a charge of +1, it has 1 Se at 1.56 Å. At a charge of −1, it has 1 Sb at 1.73 Å."]}, "run_times": {"this_property": ["Our DFT code, r²SCAN DFPT permittivity and Born charges with their ground state (56 atoms, 12 k-points, further k-points of its own for the field's response): 9.8 min on 16 vCPUs (Intel Xeon).", "Our DFT code, RPA@r²SCAN dielectric matrix at one q-point with its ground state (56 atoms, 1 k-point, 6,904 empty bands, 100 eV screening cutoff): 32 min on 16 vCPUs (Intel Xeon).", "Our DFT code, DD-RSH-CAM single point (56 atoms, 4 k-points): 27 min on 32 vCPUs (Intel Xeon).", "Our DFT code, DD-RSH-CAM's screened stand-in single point with band energies (56 atoms, 4 k-points, bands at 3 k-points): 91 min on 32 vCPUs (Intel Xeon).", "Our DFT code, r²SCAN single point, 2 runs (56 atoms): 21 s (8 k-points) and 43 s (24 k-points) on 16 vCPUs (AMD EPYC).", "Our DFT code, r²SCAN single point with band energies, 6 runs (56 atoms, 8 k-points): from 32 s (bands at 11 k-points) to 1.9 min (bands at 53 k-points) on 16 vCPUs (AMD EPYC), summing to 7.0 min.", "Our DFT code, r²SCAN single point with band energies (56 atoms, 16 k-points, bands at 4 k-points): 3.2 min on 4 vCPUs (Intel Xeon).", "Our DFT code, HSE06 single point with band energies (56 atoms, 4 k-points, bands at 3 k-points): 95 min on 32 vCPUs (Intel Xeon).", "Our DFT code, r²SCAN DFPT Γ-point phonons, permittivity and Born charges with their ground state (56 atoms, 12 k-points, further k-points of its own for the field's response): 17 min on 16 vCPUs (AMD EPYC).", "Our DFT code, r²SCAN DFPT Γ-point phonons with their ground state (56 atoms, 36 k-points): 32 s on one H100 GPU.", "pydefect, finite-size charge corrections, 21 runs: 2 to 7 s each on 4 vCPUs, summing to 68 s.", "Its runs, timed or not, include those on the perfect crystal, and the semilocal search for the defect's structures."]}}